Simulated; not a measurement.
{"formula": "Y3In3HfTe8", "space_group": "R-3m", "property": "optical response and colour of a metal", "method": {"name": "r²SCAN+rVV10", "program": "dft", "known_error": "In our tests on 21 metals, its reflectance near 633 nm missed the measured one by 4 percentage points in the median, but by 19 to 28 in copper, TiN and AuAl₂, and in an earlier test by 38 in VN."}, "notes": ["The spectrum is that of independent particles, without local fields or spin–orbit coupling. The free electrons' damping isn't calculated, but taken as 0.1 eV. The transitions between bands are smeared by 0.1 eV, and their lifetimes, which would smooth peaks and dips, are left out.", "A reflectance is a flat surface's at normal incidence, and the colour is that of its mirror reflection in daylight. They and ε are means over polarisations. The film is free-standing and has that mean ε, and the sunlight is AM1.5G. The sphere is far smaller than the wavelength, and a value for a range is a mean over photon energy."], "caution": "Some of these results are doubtful; see the notes after them.", "structure": {"cell": {"a": 8.589, "c": 23.986}, "sites": [["Y", "9d", 0.5, 0, 0.5], ["In", "9e", 0.5, 0, 0], ["Hf", "3b", 0, 0, 0.5], ["Te", "6c", 0, 0, 0.2415], ["Te", "18h", 0.1588, 0.8412, 0.5722]], "relaxed_in": "r²SCAN+rVV10", "starting_structure": "a calculated one from the Alexandria database"}, "values": {"unscreened_plasma_energy_of_free_electrons_eV": null, "polarisation_of_plasmon_and_onset": "none, as they are those of the mean ε", "lowest_plasmon_eV": null, "interband_onset_eV": null, "reflectance_percent": {"450 nm": 40, "550 nm": 39, "633 nm": 37, "650 nm": 37}, "permittivity_at_633_nm": {"ε1": 14, "ε2": 6.4}, "interband_ε2": {"0.5 eV": 0.32, "0.75 eV": 0.16, "1 eV": 0.29, "1.25 eV": 1.7, "1.5 eV": 4.4, "2 eV": 6.5, "3 eV": 11, "5 eV": 11}, "colour_CIELAB": {"L*": 69, "a*": -3, "b*": -2, "C*": 3}, "sunlight_absorbed_by_an_opaque_piece_percent": 64, "daylight_through_a_10_nm_film_percent": 38, "width_of_hyperbolic_range_eV": 0.0, "absorption_of_a_small_sphere_in_water_um2_per_um3": {"400 to 700 nm": 7.8, "700 to 1350 nm": 1.2}, "mean_interband_ε2_from_800_to_2500_nm": 1.2}, "ground_state": {"method": "r²SCAN+rVV10", "program": "dft", "energy_above_hull_meV_per_atom": 33, "magnetic_order": "none"}, "notes_on_the_results": {"notes": ["In this method it is a semimetal, whose few free carriers depend on how the Fermi level is smeared. Their plasma energy comes out about 0.6 eV, which is too rough to count as a value, and the plasmon gets none either.", "Up to 8 eV, the mean ε₂ of the transitions between bands has local peaks of 14 at 2.6 eV, 13 at 4.4 eV and 3.6 at 7.4 eV. It is already over 1 at 0.3 eV, the lowest energy that is looked at, so no onset is given. But it falls under 1 higher up. Counting only energies below 5 eV, it stays there longest from 0.36 eV, and that stretch ends at 1.15 eV.", "At 633 nm, depending on the polarisation, it reflects 36% across c and 40% along c, a contrast of 5 points by the unrounded values.", "The absorption of a small sphere of it in water has no strong, clear peak between 0.5 and 5 eV, but rises to 50 μm² per μm³ by 5 eV. The sphere's plasmon needs ε₁ near −3.5 and a small ε₂.", "From 4.56 eV to 4.66 eV, ε₁ is negative for one polarisation and positive for another. But to count as hyperbolic it has to be larger in size than ε₂ in both, and no such range is 0.05 eV wide. Within that stretch it comes nearest at 4.61 eV, where ε is −0.46 + 12i across c and 0.50 + 15i along c.", "The remaining notes are on the crystal's structure and ground state.", "The ground state's bands, in r²SCAN+rVV10, touch or overlap only slightly, and that functional can close a real gap."]}, "run_times": {"this_property": ["r²SCAN+rVV10 single point with independent-particle optics (15 atoms, 5×5×5 k-mesh, 156 empty bands): 63 min on 16 vCPUs (AMD EPYC)."]}}